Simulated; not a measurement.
{"formula": "Ba2La2Mn4O11", "space_group": "Cmmm", "property": "phonon spectrum", "method": {"name": "harmonic phonons by finite displacements in r²SCAN+U", "program": "The DFT code for the forces and phonopy 4.13 for the interpolation, with our own scripts for the force constants and sums", "known_error": "In our tests of r²SCAN on magnetic insulators, mostly with a U, the highest optical frequency at Γ, without any longitudinal shift, was typically 1% from the measured one and at worst 35% (17 crystals), and the entropy, which lacks the spins' part, up to 22% too low (4)."}, "notes": ["The force constants are from frozen waves at 6 distinct wavevectors, on a superlattice that is at least 7 Å across.", "On a superlattice under 10 Å across the displacements may be off by 5% or more, since it has few of the long waves on which they rest.", "The sums over the modes are given whether or not the crystal survives to each temperature, and leave out anharmonicity, thermal expansion and the spins' part.", "An instability between the calculated wavevectors could be missed, as could a weak one to a uniform strain.", "The Debye temperature is that of a Debye spectrum with the same mean frequency, and can lie far from the usual one, which rests on the sound waves.", "The dispersion's lines are in the reciprocal axes of the conventional cell, and run from Γ up to the wave that doubles the primitive cell. A point with * is interpolated, which is least sure for the lowest branches, and can make a real mode imaginary. On a superlattice under 10 Å across, a low mode with * can be off by half or more, as one was in our test of HfVGe. Without the LO–TO splitting, its longitudinal modes may be too low at ζ = 0, and any interpolated point is less sure.", "Wavevectors q are in the reciprocal axes of the conventional cell. After ≡ comes the shortest equivalent one.", "The remaining notes are on the crystal's structure and ground state.", "In our tests on oxides, the gap in r²SCAN with a U missed measured ones by 0.5 eV on average, and was about as often too wide as too narrow.", "r²SCAN+U can choose the wrong magnetic order, or give one to a crystal that really has none."], "caution": "Some of these results are doubtful; see the notes after them.", "structure": {"cell": {"a": 8.209, "b": 15.495, "c": 3.869}, "sites": [["Ba", "4e", 0.25, 0.25, 0], ["La", "4g", 0.2673, 0, 0], ["Mn", "4j", 0, 0.1195, 0.5], ["Mn", "4j", 0, 0.3748, 0.5], ["O", "2c", 0.5, 0, 0.5], ["O", "4i", 0, 0.0945, 0], ["O", "4i", 0, 0.3823, 0], ["O", "4j", 0, 0.2528, 0.5], ["O", "8q", 0.2307, 0.1072, 0.5]], "relaxed_in": "r²SCAN+U (U = 1.7 eV on Mn)", "starting_structure": "a calculated one from the Materials Project"}, "values": {"has_imaginary_modes": false, "highest_frequency_cm-1": 679, "optical_frequencies_at_gamma_cm-1": [86, 89, 94, 97, 102, 107, 110, 130, 139, 146, 152, 154, 160, 175, 185, 190, 197, 198, 204, 204, 215, 227, 237, 253, 261, 274, 288, 289, 296, 312, 316, 324, 328, 334, 347, 351, 356, 356, 360, 371, 410, 417, 453, 474, 484, 497, 503, 549, 563, 578, 582, 587, 594, 623], "frequencies_at_zone_boundary_cm-1": {"q = (1, 0, 0) ≡ (0, 1, 0)": [64, 67, 68, 69, 89, 90, 102, 107, 111, 120, 122, 145, 147, 151, 156, 162, 165, 168, 188, 191, 192, 195, 210, 215, 234, 246, 264, 271, 272, 282, 294, 302, 306, 310, 326, 327, 336, 339, 347, 355, 372, 375, 408, 423, 429, 431, 473, 485, 495, 539, 544, 572, 582, 583, 590, 594, 640], "q = (1/2, 1/2, 0)": [65, 74, 75, 78, 90, 92, 96, 101, 113, 118, 120, 129, 157, 162, 163, 164, 168, 169, 185, 199, 202, 204, 204, 208, 236, 243, 252, 257, 287, 294, 296, 307, 310, 313, 323, 340, 341, 341, 348, 355, 361, 367, 413, 424, 429, 442, 474, 485, 516, 520, 539, 566, 580, 582, 594, 628, 654], "q = (1/2, 1/2, 1/2)": [76, 82, 94, 104, 105, 108, 117, 119, 123, 124, 133, 135, 150, 161, 164, 186, 193, 194, 201, 204, 205, 217, 220, 228, 241, 242, 262, 287, 293, 294, 298, 303, 306, 317, 325, 332, 336, 345, 364, 396, 398, 406, 432, 437, 453, 457, 469, 481, 487, 496, 519, 531, 542, 591, 607, 643, 679], "q = (0, 0, 1/2)": [76, 82, 99, 100, 102, 104, 112, 114, 123, 126, 129, 131, 139, 152, 167, 172, 173, 177, 186, 201, 215, 234, 244, 255, 257, 265, 272, 273, 288, 290, 290, 296, 300, 305, 325, 333, 341, 346, 356, 394, 401, 414, 421, 443, 443, 451, 466, 466, 496, 517, 533, 543, 552, 593, 602, 629, 668], "q = (1, 0, 1/2) ≡ (0, 1, 1/2)": [78, 81, 87, 98, 100, 103, 105, 111, 118, 128, 134, 137, 137, 155, 157, 166, 173, 196, 197, 198, 200, 233, 245, 248, 263, 272, 275, 275, 278, 284, 288, 297, 308, 317, 322, 326, 339, 347, 366, 384, 405, 409, 411, 433, 449, 460, 477, 477, 487, 504, 538, 544, 551, 590, 601, 631, 671]}, "dispersion_cm-1": {"(ζ, 0, 0)": {"ζ = 0": [0, 0, 0, 86, 89, 94, 97, 102, 107, 110, 130, 139, 146, 152, 154, 160, 175, 185, 190, 197, 198, 204, 204, 215, 227, 237, 253, 261, 274, 288, 289, 296, 312, 316, 324, 328, 334, 347, 351, 356, 356, 360, 371, 410, 417, 453, 474, 484, 497, 503, 549, 563, 578, 582, 587, 594, 623], "ζ = 1/2*": [70, 71, 77, 77, 82, 91, 97, 102, 112, 117, 123, 129, 157, 159, 161, 167, 169, 174, 191, 198, 202, 204, 205, 210, 223, 231, 255, 269, 288, 296, 298, 302, 307, 314, 326, 339, 340, 342, 350, 354, 360, 367, 408, 423, 437, 440, 474, 485, 513, 526, 535, 569, 574, 582, 594, 630, 655], "ζ = 1": [64, 67, 68, 69, 89, 90, 102, 107, 111, 120, 122, 145, 147, 151, 156, 162, 165, 168, 188, 191, 192, 195, 210, 215, 234, 246, 264, 271, 272, 282, 294, 302, 306, 310, 326, 327, 336, 339, 347, 355, 372, 375, 408, 423, 429, 431, 473, 485, 495, 539, 544, 572, 582, 583, 590, 594, 640]}, "(0, ζ, 0)": {"ζ = 0": [0, 0, 0, 86, 89, 94, 97, 102, 107, 110, 130, 139, 146, 152, 154, 160, 175, 185, 190, 197, 198, 204, 204, 215, 227, 237, 253, 261, 274, 288, 289, 296, 312, 316, 324, 328, 334, 347, 351, 356, 356, 360, 371, 410, 417, 453, 474, 484, 497, 503, 549, 563, 578, 582, 587, 594, 623], "ζ = 1/2*": [33, 37, 61, 82, 88, 89, 94, 107, 108, 108, 139, 145, 152, 154, 154, 162, 166, 169, 190, 190, 194, 201, 207, 218, 235, 238, 260, 263, 272, 285, 293, 295, 313, 316, 329, 334, 334, 337, 347, 355, 361, 374, 389, 407, 421, 449, 474, 484, 496, 521, 546, 572, 581, 582, 585, 594, 632], "ζ = 1": [64, 67, 68, 69, 89, 90, 102, 107, 111, 120, 122, 145, 147, 151, 156, 162, 165, 168, 188, 191, 192, 195, 210, 215, 234, 246, 264, 271, 272, 282, 294, 302, 306, 310, 326, 327, 336, 339, 347, 355, 372, 375, 408, 423, 429, 431, 473, 485, 495, 539, 544, 572, 582, 583, 590, 594, 640]}, "(0, 0, ζ)": {"ζ = 0": [0, 0, 0, 86, 89, 94, 97, 102, 107, 110, 130, 139, 146, 152, 154, 160, 175, 185, 190, 197, 198, 204, 204, 215, 227, 237, 253, 261, 274, 288, 289, 296, 312, 316, 324, 328, 334, 347, 351, 356, 356, 360, 371, 410, 417, 453, 474, 484, 497, 503, 549, 563, 578, 582, 587, 594, 623], "ζ = 1/4*": [66, 73, 87, 92, 92, 100, 104, 117, 119, 121, 124, 134, 160, 169, 175, 177, 183, 184, 191, 211, 214, 222, 226, 231, 234, 235, 259, 259, 273, 275, 277, 306, 312, 315, 324, 335, 353, 356, 360, 367, 375, 382, 413, 418, 438, 444, 458, 473, 508, 519, 527, 545, 564, 577, 580, 618, 653], "ζ = 1/2": [76, 82, 99, 100, 102, 104, 112, 114, 123, 126, 129, 131, 139, 152, 167, 172, 173, 177, 186, 201, 215, 234, 244, 255, 257, 265, 272, 273, 288, 290, 290, 296, 300, 305, 325, 333, 341, 346, 356, 394, 401, 414, 421, 443, 443, 451, 466, 466, 496, 517, 533, 543, 552, 593, 602, 629, 668]}}, "density_of_states": {"bin_width_cm-1": 40, "percent_of_modes": [0, 3, 13, 7, 11, 9, 7, 9, 8, 6, 5, 5, 4, 5, 4, 2, 2]}, "mean_frequency_cm-1": 297, "mean_frequency_by_element_cm-1": {"Ba": 106, "La": 131, "Mn": 284, "O": 367}, "debye_temperature_of_the_mean_frequency_K": 571, "widest_gap_cm-1": 0, "zero_point_energy_meV_per_atom": 55.3, "vibrational_free_energy_meV_per_atom": {"50 K": 55, "100 K": 53, "200 K": 42, "298 K": 23, "600 K": -74, "1000 K": -260}, "vibrational_entropy_J_per_K_mol_atoms": {"50 K": 1.5, "100 K": 5.8, "200 K": 15.0, "298 K": 22.6, "600 K": 38.2, "1000 K": 50.5}, "isochoric_heat_capacity_J_per_K_mol_atoms": {"50 K": 3.5, "100 K": 9.4, "200 K": 17.1, "298 K": 20.5, "600 K": 23.7, "1000 K": 24.5}, "isochoric_specific_heat_at_298_K_J_per_g_K": 0.412, "mean_on_site_force_constant_N_per_m": {"Ba": 105, "La": 166, "Mn": 310, "O": 148}, "rms_displacement_along_one_axis_at_298_K_Å": {"Ba": 0.078, "La": 0.067, "Mn": 0.06, "O": 0.086}, "rms_displacement_along_one_axis_at_0_K_Å": {"Ba": 0.036, "La": 0.032, "Mn": 0.036, "O": 0.059}, "rms_displacement_by_axis_at_298_K_Å": {"Ba": {"a": 0.079, "b": 0.081, "c": 0.075}, "La": {"a": 0.069, "b": 0.067, "c": 0.064}, "Mn": {"a": 0.064, "b": 0.059, "c": 0.056}, "O": {"a": 0.087, "b": 0.09, "c": 0.081}}}, "ground_state": {"method": "r²SCAN+U", "program": "dft", "energy_above_hull_meV_per_atom": 0, "magnetic_order": "antiferromagnetic"}, "notes_on_the_results": {"notes": ["With so small a gap the electrons are smeared by 0.15 eV, as a metal's are, which can put some of them across it.", "The band gap in r²SCAN+U is too small for Born charges, so the LO–TO splitting is left out near Γ, and the top of each band of modes may be too low. So may the highest frequency, and any gap between the bands may be too wide or not be real.", "The zone's boundary is listed only where a wave doubles the cell. The softest mode there has 78% of its kinetic energy on Ba and 11% on Mn, and moves the atoms mostly along a. Ba moves furthest.", "The spectrum has no gap wider than 6 cm⁻¹.", "The forces are those of its calculated antiferromagnetic order at 0 K."]}, "run_times": {"this_property": ["r²SCAN+U single point, 88 runs (spin-polarised): from 35 s (38 atoms, 96 k-points) to 3.2 min (76 atoms, 48 k-points) on 16 vCPUs (AMD EPYC), summing to 3.2 h.", "phonopy, phonon spectrum and thermal properties from given force constants (19 atoms): 3 s on 4 vCPUs (AMD EPYC).", "phonopy, phonon density of states from given force constants (19 atoms): 2 s on 4 vCPUs (AMD EPYC).", "phonopy, phonon dispersion from given force constants (19 atoms): 2 s on 4 vCPUs (AMD EPYC).", "Together these used 50 vCPU-hours."]}}